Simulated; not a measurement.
{"formula": "Sr6HfO8", "space_group": "Fm-3m", "property": "quasiparticle band gap", "method": {"name": "G₀W₀ from r²SCAN, without phonons or spin–orbit coupling, but for the values that name the coupling", "program": "dft", "known_error": "In our tests on 47 oxides of early transition metals, G₀W₀ from r²SCAN was nearly always too wide: by 0.3 eV on average against ten band gaps, and by 1.2 against 37 edges of absorption. With Ti, V or Cr that is probably partly because our basis is incomplete."}, "notes": ["For the gap with spin–orbit coupling, each band edge is moved as the coupling moves it in r²SCAN.", "Excitons absorb light below this gap: by some tens of meV in a covalent semiconductor, by up to several tenths of an eV in an oxide, and by 1 to 4 eV where molecular ions or separate groups, such as NO₂⁻ or VO₄³⁻, hold them.", "The DFT code gives the quasiparticle levels, and our own scripts extrapolate them in plane waves and k-points and interpolate them onto a denser mesh of k-points."], "caution": "Some of these results are doubtful; see the notes after them.", "values": {"band_gap_eV": 5.79, "gap_type": "direct, or nearly so", "valence_top_at": "Γ", "conduction_bottom_at": "Γ", "least_direct_gap_eV": 5.79, "numerical_error_eV": 0.1, "quasiparticle_weight_at_valence_top": 0.77, "quasiparticle_weight_at_conduction_bottom": 0.85, "gap_between_the_same_states_in_r²SCAN_eV": 4.14, "gap_between_the_same_states_with_bare_exchange_eV": 12.8, "band_gap_with_spin_orbit_eV": 5.77, "least_direct_gap_with_spin_orbit_eV": 5.77}, "structure": {"cell": {"a": 10.132}, "sites": [["Sr", "24d", 0, 0.25, 0.25], ["Hf", "4a", 0, 0, 0], ["O", "8c", 0.25, 0.25, 0.25], ["O", "24e", 0.2098, 0, 0]], "relaxed_in": "r²SCAN", "starting_structure": "a calculated one, made by putting other elements into a structure from the Materials Project or the Crystallography Open Database and relaxing it with the learned potential PET-OMat"}, "ground_state": {"method": "r²SCAN", "program": "dft", "energy_above_hull_meV_per_atom": 24, "band_gap_eV": 4.14, "band_gap_with_spin_orbit_eV": 4.11, "magnetic_order": "none"}, "notes_on_the_results": {"notes": ["Other k-points, in another valley or along a flat band, lie so near an edge in energy that whether the gap is direct is too close to tell. Taken at face value, the valence band is 0.03 eV lower at X than at Γ.", "On 16 k-points, with the screening and the empty bands cut off at 100 eV, G₀W₀'s gap is an unconverged 5.21 eV. Extrapolating the mesh, from 8 and 16 points, changes that by +0.01 eV. Extrapolating the basis, by runs with harder PAW files and cutoffs of up to 260 eV on a coarser mesh, and by a remainder that is fitted to higher cutoffs in small cells, changes it by +0.58 eV. The numerical error is about ±0.10 eV, mostly from the basis."]}, "run_times": {"this_property": ["G₀W₀@r²SCAN quasiparticle energies with their ground state, 5 runs (15 atoms): from 8 s (4 k-points, 658 bands, 100 eV screening cutoff) to 45 s (4 k-points, 1,319 bands, 165 eV screening cutoff) on 4 vCPUs, summing to 89 s.", "G₀W₀@r²SCAN quasiparticle energies with their ground state (15 atoms, 4 k-points, 2,543 bands, 260 eV screening cutoff): 36 s on 16 vCPUs (AMD EPYC).", "r²SCAN single point with band energies (15 atoms, 4×4×4 k-mesh, bands at 1 k-point): 9 s on 4 vCPUs (Intel Xeon 6975P-C).", "r²SCAN+SOC single point with band energies (15 atoms, 4×4×4 k-mesh, with a search for the band edges over many further k-points): 14 s on 16 vCPUs (AMD EPYC).", "Together these used 20 vCPU-minutes."]}}